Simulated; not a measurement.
{"formula": "Y2TiPt3Al4", "space_group": "P-4m2", "property": "relaxed structure and formation energy", "method": {"name": "r²SCAN", "program": "dft", "known_error": "On alloys and other crystals with few anions or none in our tests, it missed measured formation enthalpies by 0.05 eV per atom and volumes by 1.5% on average. Its competing phases and elements may have used any of our builds. Put on one zero, their energies agreed within 0.13 meV per atom in nine of ten, but about one magnetic run in fifty ended in another state."}, "notes": ["A learned potential took the relaxation's first steps, and DFT finished it. No distortion of lower symmetry was looked for, except any that an order of spins or orbitals brings, so the crystal may be unstable against one.", "The values with spin–orbit coupling rest on a further run, with no atom moved. All the others leave it out.", "The hull is built from a list of measured and predicted phases of these elements, in the same method. Most of those were relaxed by a learned potential and then loosely by DFT, which in a few left the potential's cell as it was.", "In our tests the cohesive energies of 22 transition metals missed by 0.4 eV per atom on average, and a compound carries its elements' errors in proportion.", "The states at the Fermi level are averaged over about 0.1 eV.", "A label such as Pt1 counts that element's sites, in the structure's order.", "The formation energy is relative to hcp Y (ferromagnetic in r²SCAN, unlike the real metal; the moments lower that metal by about 40 meV per Y atom), ω-Ti (lower in r²SCAN than its usual form), fcc Pt and fcc Al.", "Our list of phases has no other structure of this formula, so none was compared."], "structure": {"cell": {"a": 4.107, "c": 11.056}, "sites": [["Y", "2g", 0, 0.5, 0.2516], ["Ti", "1a", 0, 0, 0], ["Pt", "1b", 0.5, 0.5, 0], ["Pt", "2g", 0, 0.5, 0.6314], ["Al", "1c", 0.5, 0.5, 0.5], ["Al", "1d", 0, 0, 0.5], ["Al", "2g", 0, 0.5, 0.8535]], "relaxed_in": "r²SCAN", "before_relaxation": {"source": "a calculated one from the Alexandria database", "space_group": "P-4m2", "cell": {"a": 4.123, "c": 11.116}, "sites": [["Y", "2g", 0, 0.5, 0.2511], ["Ti", "1a", 0, 0, 0], ["Pt", "1b", 0.5, 0.5, 0], ["Pt", "2g", 0, 0.5, 0.6322], ["Al", "1c", 0.5, 0.5, 0.5], ["Al", "1d", 0, 0, 0.5], ["Al", "2g", 0, 0.5, 0.8542]]}}, "values": {"formation_energy_eV_per_atom": -0.998, "energy_above_hull_meV_per_atom": 108, "cohesive_energy_eV_per_atom": 5.43, "band_gap_eV": 0.0, "states_at_fermi_level_per_eV_per_atom": 0.68, "unenhanced_sommerfeld_coefficient_mJ_per_K2_per_mol_of_atoms": 1.61, "density_g_per_cm3": 8.18, "volume_Å3_per_atom": 18.65, "magnetic_order": "none", "formation_energy_with_spin_orbit_eV_per_atom": -0.993, "band_gap_with_spin_orbit_eV": 0.0, "states_at_fermi_level_with_spin_orbit_per_eV_per_atom": 0.67, "dimensions_of_bonding": 3, "is_polar": false, "nearest_neighbours_Å": {"Pt–Al": 2.46, "Ti–Al": 2.62, "Y–Al": 3.13}, "neighbours": {"Y": "8 Al (4 at 3.13 and 4 at 3.43 Å), 6 Pt (4 at 3.18 and 2 at 3.46 Å) and 2 Ti at 3.46 Å", "Ti": "4 Al at 2.62 Å, 4 Pt at 2.90 Å and 4 Y at 3.46 Å [distorted cuboctahedron]", "Pt1": "4 Al at 2.62 Å, 4 Ti at 2.90 Å and 4 Y at 3.46 Å [distorted cuboctahedron]", "Pt2": "5 Al (1 at 2.46 and 4 at 2.52 Å) and 4 Y at 3.18 Å", "Al1 and Al2": "4 Pt at 2.52 Å, 4 Al at 2.90 Å and 4 Y at 3.43 Å [distorted cuboctahedron]", "Al3": "3 Pt (1 at 2.46 and 2 at 2.62 Å), 2 Ti at 2.62 Å and 4 Y at 3.13 Å"}, "lowest_mixture_of_other_formulas": [{"formula": "YPtAl", "space_group": "Pnma", "share_of_atoms": 0.547, "formation_energy_eV_per_atom": -1.241, "structure_is_from": "the Materials Project"}, {"formula": "Ti8Pt7Al15", "space_group": "Imm2", "share_of_atoms": 0.353, "formation_energy_eV_per_atom": -0.88, "structure_is_by_analogy": true}, {"formula": "Y3Pt5Al6", "space_group": "Immm", "share_of_atoms": 0.082, "formation_energy_eV_per_atom": -1.199, "structure_is_from": "our own calculations"}, {"formula": "TiPtAl", "space_group": "P-62c", "share_of_atoms": 0.018, "formation_energy_eV_per_atom": -0.994, "structure_is_by_analogy": true}], "energy_above_that_mixture_meV_per_atom": 108}, "notes_on_the_results": {"notes": ["No lower state came from starting with parallel or opposed spins."]}, "run_times": {"relaxation_and_ground_state": ["The learned potential PET-MAD, first guess at the structure, which DFT may not use (10 atoms): 20 s on 4 vCPUs (AMD EPYC).", "r²SCAN single point, 8 runs (10 atoms): from 13 s (196 k-points, light settings) to 48 s (432 k-points) on 4 vCPUs (Intel Xeon), summing to 4.2 min.", "r²SCAN single point, 3 runs (20 atoms, spin-polarised, light settings): from 29 s (98 k-points) to 47 s (128 k-points) on 16 vCPUs (Intel Xeon), summing to 1.8 min.", "r²SCAN relaxation (10 atoms, 196 k-points, 6 steps): 51 s on 4 vCPUs (Intel Xeon).", "r²SCAN single point with band energies (10 atoms, 256 k-points, bands at 115 k-points): 18 s on 16 vCPUs (Intel Xeon).", "r²SCAN single point with density of states (10 atoms, 147 k-points, 1,176-point k-mesh for the density of states): 28 s on 4 vCPUs (Intel Xeon).", "r²SCAN+SOC single point with density of states (10 atoms, 147 k-points, 1,176-point k-mesh for the density of states): 87 s on 16 vCPUs (Intel Xeon).", "Together these used 81 vCPU-minutes."]}}